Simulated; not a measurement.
{"formula": "MgZn7Se8", "space_group": "F-43m", "property": "a dopant's or impurity's charge states, levels and formation energy", "of": {"defect": "C on Se's site", "site": ["Se", "16e", 0.128, 0.128, 0.128]}, "series": ["Guests on Se's site in MgZn7Se8 (F-43m)", "C on Se's site in different crystals"], "results": {"r²SCAN": {"method": {"name": "r²SCAN supercell at one k-point, searched from several starting structures in PBEsol, corrected for its size, and set against HSE06's band edges, with the energies of the states that are stable or nearly so from a larger supercell of 128 atoms", "program": "VASP 6.6.1 for the supercells and the alignment of the band edges, and our DFT code for the host's permittivities, gap in HSE06 and competing phases, with our own scripts for the search, the relaxations and the size correction", "known_error": "As it's run here, against 16 measured levels of s and p elements on a site (12 in Si or Ge), this method was 0.09 eV off on average, or 7% of the gap (34% at worst), where guessing mid-gap is 31% off. That passed our mark. It gave no value for 2 more. The tests of the method as it's run here weren't blind: the calculation, and our rules for which values count, were refined after results on those cases had been seen, though nothing was fitted to them. Formation energies were checked only for 8 interstitial 3d metals in Si, and were 0.43 eV (16%) from measured ones on average, and mostly too low.", "formation_energies": "They are VASP's, all raised by 0.03 eV, which is our DFT code's difference from it on single points at a charge of −1, each with its own elements. That is because VASP's PAW files here are lighter."}, "values": {"host_band_gap_in_HSE06_eV": 2.5, "stable_charges": [2, 1, -1, -2], "further_charges_may_be_stable": true, "transition_levels": [{"charges": "+2/+1", "above_valence_band_eV": 0.17, "below_conduction_band_eV": 2.33}, {"charges": "+1/-1", "above_valence_band_eV": 0.4, "below_conduction_band_eV": 2.1}, {"charges": "-1/-2", "above_valence_band_eV": 1.88, "below_conduction_band_eV": 0.62}], "formation_energy_with_fermi_level_at_valence_band_top_eV": {"+4": 4.8, "+3": 4.35, "+2": 4.03, "+1": 4.19, "0": 4.62, "-1": 4.99, "-2": 6.87}, "formation_energy_with_fermi_level_in_mid_gap_eV": 3.75, "growth_for_these_energies": {"favours_the_defect": "most", "chemical_potentials_from_elements_at_0_K_eV": {"C": 0.0, "Se": -1.7}, "in_equilibrium_with": ["the phases into which the crystal would decompose, in its place", "elemental C", "elemental Zn", "solid ZnSe from the Materials Project"]}, "unpaired_electrons": {"+2": 2, "+1": 1, "-1": 1, "-2": 0}, "capture_of_a_carrier": {"charge_before": -2, "captures": "hole", "zero_phonon_line_eV": 1.88, "relaxation_energy_eV": 0.44, "mean_phonon_energy_meV": 38, "huang_rhys_factor": 11.3, "classical_barrier_to_nonradiative_capture_eV": 1.2, "emission_peak_if_radiative_eV": 1.45, "emission_width_at_300_K_eV": 0.38}}, "bader_charges": {"method": "Bader's partition of r²SCAN's density in our DFT code, on VASP's structures and spins, in units of e. They are usually much smaller than formal charges.", "by_the_cell's_charge": {"+2": {"guest": -1.04, "atom_that_it_replaces": -1.04, "nearest_neighbours": [{"element": "Zn", "count": 2, "mean_charge": 0.88, "in_the_perfect_crystal": 0.84}, {"element": "Se", "count": 1, "mean_charge": -0.14, "in_the_perfect_crystal": -0.84}]}, "+1": {"guest": -1.14, "atom_that_it_replaces": -1.04, "nearest_neighbours": [{"element": "Mg", "count": 1, "mean_charge": 1.66, "in_the_perfect_crystal": 1.64}, {"element": "Zn", "count": 2, "mean_charge": 0.85, "in_the_perfect_crystal": 0.84}, {"element": "Se", "count": 1, "mean_charge": -0.36, "in_the_perfect_crystal": -0.84}]}, "−1": {"guest": -1.4, "atom_that_it_replaces": -1.04, "nearest_neighbours": [{"element": "Mg", "count": 1, "mean_charge": 1.65, "in_the_perfect_crystal": 1.64}, {"element": "Zn", "count": 3, "mean_charge": 0.82, "in_the_perfect_crystal": 0.84}]}, "−2": {"guest": -1.66, "atom_that_it_replaces": -1.04, "nearest_neighbours": [{"element": "Mg", "count": 1, "mean_charge": 1.63, "in_the_perfect_crystal": 1.64}, {"element": "Zn", "count": 3, "mean_charge": 0.78, "in_the_perfect_crystal": 0.84}]}}}, "second_code": {"method": "Our DFT code repeated the stable states in r²SCAN as single points on VASP's structures and spins, with its own PAW files and its own energies of the elements. It then searched each for a lower electronic state, with the spin free and the atoms held. The structures, the band edges, any change in a larger supercell and any hydrogen-like estimate are taken from the first calculation, so those aren't checked.", "levels_above_valence_band": {"(+2/+1)": {"VASP_eV": 0.17, "dft_eV": 0.17, "difference_as_percent_of_the_gap": 0.3}, "(+1/−1)": {"VASP_eV": 0.4, "dft_eV": 0.4, "difference_as_percent_of_the_gap": 0.2}, "(−1/−2)": {"VASP_eV": 1.88, "dft_eV": 1.85, "difference_as_percent_of_the_gap": -1.0}}, "formation_energy_from_the_elements_in_mid_gap": {"VASP_eV": 5.42, "dft_eV": 5.45, "difference_as_percent": 0.6}, "search_by_charge": {"+2": "It found no state more than 0.05 eV lower.", "+1": "It found no state more than 0.05 eV lower.", "−1": "It found no state more than 0.05 eV lower.", "−2": "It found no state more than 0.05 eV lower."}}, "g0w0": {"method": "Our DFT code ran G₀W₀ from r²SCAN, without spin–orbit coupling, on the host's own cell, with a k-mesh of 2×2×2, and on the defect's closed shells, with the supercell's 64 sites and one k-point. A closed shell's quasiparticle gives the level with the atoms held, and our own code corrects that for the cell's size, taking its charge as a point. VASP's energy of the relaxation that follows is added where an electron leaves, and subtracted where one arrives. A level that takes several electrons at once is the mean of its steps. These levels weren't converged in the cell's size or checked against measurements, and a d or f level can depend strongly on the functional from which G₀W₀ starts.", "host's_gap_eV": 2.88, "levels": {"(−1/−2)": {"r²SCAN's_level_as_percent_of_HSE06's_gap": 75, "G₀W₀'s_level_above_its_valence_band_eV": 2.06, "as_percent_of_its_gap": 71, "steps": [{"from_charge": -2, "to_charge": -1, "G₀W₀'s_level_with_the_atoms_held_eV": 1.61, "r²SCAN's_relaxation_energy_eV": 0.43, "change_in_a_larger_supercell_eV": 0.01}]}}}}, "HSE06": {"method": {"name": "HSE06 supercell at one k-point, with the atoms relaxed from where r²SCAN left them after a search in PBEsol, and corrected for its size, with r²SCAN's changes of energy in a larger supercell of 128 atoms", "program": "Our DFT code, after the semilocal runs in VASP 6.6.1, with our own scripts for the search, the relaxations and the size correction", "known_error": "As it's run here, against 18 measured levels of s and p elements on a site (13 in Si or Ge), this method was 0.08 eV off on average, or 9% of the gap (36% at worst), and mostly too high, where guessing mid-gap is 32% off. That passed our mark. The tests of the method as it's run here weren't blind: the calculation, and our rules for which values count, were refined after results on those cases had been seen, though nothing was fitted to them."}, "values": {"host_band_gap_eV": 2.5, "stable_charges": [2, 1, 0, -1, -2], "transition_levels": [{"charges": "+2/+1", "above_valence_band_eV": 0.18, "below_conduction_band_eV": 2.31}, {"charges": "+1/0", "above_valence_band_eV": 0.46, "below_conduction_band_eV": 2.04}, {"charges": "0/-1", "above_valence_band_eV": 0.57, "below_conduction_band_eV": 1.92}, {"charges": "-1/-2", "above_valence_band_eV": 1.84, "below_conduction_band_eV": 0.66}], "capture_of_a_carrier": {"charge_before": -2, "captures": "hole", "zero_phonon_line_eV": 1.84, "relaxation_energy_eV": 0.48, "mean_phonon_energy_meV": 38, "huang_rhys_factor": 12.5, "classical_barrier_to_nonradiative_capture_eV": 0.98, "emission_peak_if_radiative_eV": 1.36, "emission_width_at_300_K_eV": 0.4}}}, "DD-RSH-CAM": {"method": {"name": "DD-RSH-CAM supercell at one k-point, with the atoms relaxed from where r²SCAN left them after a search in PBEsol, and corrected for its size, with r²SCAN's changes of energy in a larger supercell of 128 atoms", "program": "Our DFT code, after the semilocal runs in VASP 6.6.1, with our own scripts for the search, the relaxations and the size correction", "known_error": "As it's run here, against 16 measured levels of s and p elements on a site (13 in Si or Ge), this method was 0.10 eV off on average, or 10% of the gap (42% at worst), and mostly too high, where guessing mid-gap is 31% off. That passed our mark. It gave no value for 2 more. The tests of the method as it's run here weren't blind: the calculation, and our rules for which values count, were refined after results on those cases had been seen, though nothing was fitted to them."}, "values": {"host_band_gap_eV": 3.2, "stable_charges": [2, 1, 0, -1, -2], "transition_levels": [{"charges": "+2/+1", "above_valence_band_eV": 0.58, "below_conduction_band_eV": 2.62}, {"charges": "+1/0", "above_valence_band_eV": 0.64, "below_conduction_band_eV": 2.56}, {"charges": "0/-1", "above_valence_band_eV": 1.05, "below_conduction_band_eV": 2.16}, {"charges": "-1/-2", "above_valence_band_eV": 2.3, "below_conduction_band_eV": 0.9}], "capture_of_a_carrier": {"charge_before": 0, "captures": "electron", "zero_phonon_line_eV": 2.16, "relaxation_energy_eV": 0.59, "mean_phonon_energy_meV": 33, "huang_rhys_factor": 18.1, "classical_barrier_to_nonradiative_capture_eV": 1.04, "emission_peak_if_radiative_eV": 1.57, "emission_width_at_300_K_eV": 0.44}}}}, "agreement": "The functionals r²SCAN, HSE06 and DD-RSH-CAM agree that this defect can turn positive (a donor level) or negative (an acceptor level), but not on its charges: in r²SCAN it is stable at a charge of +2, +1, −1 and −2; in HSE06 and DD-RSH-CAM at +2, +1, 0, −1 and −2. A level counts here however deep it is, and needn't dope the crystal. Further charges may be stable in r²SCAN. Of the levels that can be compared, (+2/+1) differs most: r²SCAN, HSE06 and DD-RSH-CAM put it 7%, 7% and 18% of the way up their gaps, and differ by 11% of the gap. These results aren't independent: the hybrids start from r²SCAN's structures and spins, or from each other's, and try no other charge, and r²SCAN takes HSE06's band edges. At a charge of 0 their spins differ, with a net moment of 0 μB in r²SCAN, 2 μB in HSE06 and 2 μB in DD-RSH-CAM.", "formation_energy_from_the_elements_in_mid_gap": {"about": "The guest comes from its element at 0 K, and any atom that it replaces returns to its own, so no compound limits their chemical potentials. The Fermi level is in the middle of HSE06's gap, and each method has its own lowest charge there. The elements have r²SCAN's structures and magnetic orders in each method, but for weak moments and moves worth under 0.05 eV, and any change that r²SCAN found in a larger supercell is added in each. Unless it's noted otherwise, the r²SCAN and rev-vdW-DF2 values are VASP's, shifted by our DFT code's difference from it on single points in r²SCAN. The HSE06 value comes from the same code and supercells as its levels, with no dispersion forces. The rev-vdW-DF2 value comes from single points in VASP on r²SCAN's structures and spins, at each charge within 0.5 eV of the lowest in r²SCAN. HSE06's and rev-vdW-DF2's formation energies haven't been checked against measurements.", "r²SCAN": {"program": "VASP, shifted towards our DFT code", "charge": -1, "energy_eV": 5.45}, "HSE06": {"program": "our DFT code", "charge": -1, "energy_eV": 5.75, "by_charge_with_fermi_level_at_valence_band_top_eV": {"+2": 5.79, "+1": 5.97, "0": 6.43, "−1": 7.0, "−2": 8.84}}, "rev-vdW-DF2": {"program": "VASP, shifted towards our DFT code", "charge": -1, "energy_eV": 5.06}, "agreement": {"on_the_sign": "they agree", "spread_eV": 0.69, "spread_as_percent_of_the_mean_size": 13}}, "explaining_quantities": {"about": "These are for the first supercell, and the charges that came out stable, except those whose energy is only an estimate. Each functional relaxes from the last one's structure, and stops once it's predicted to gain under 8 meV more (16 in r²SCAN, after its first step), so distances may be a few hundredths of an Å off its own minimum, or still the last one's. One k-point can split bonds that should be equal, by as much as 6% for a soft centre in a narrow gap, and so a splitting of that size doesn't show a real distortion. A guest's move off its site may be false too. Orbitals are Kohn–Sham ones at the supercell's one k-point, which misses the band edges, and count from that functional's own valence-band top with no correction for the cell's charge, so they aren't transition levels. The nearest atoms needn't all be bonded.", "host_band_edges_on_r²SCAN's_structure_with_the_mean_potentials_aligned": {"r²SCAN": {"valence_band_top_eV": 0.0, "conduction_band_bottom_eV": 1.95}, "HSE06": {"valence_band_top_eV": -0.34, "conduction_band_bottom_eV": 2.15}}, "host_static_permittivity_in_r²SCAN_principal_values": [9.2, 9.2, 9.2], "r²SCAN": {"moments_and_shares": "within VASP's atomic spheres", "nearest_atoms_of_the_replaced_atom_Å": {"Zn": [2.45, 2.45, 2.45], "Mg": [2.52]}, "by_charge": {"+2": {"nearest_atoms_Å": {"Se": [1.87], "Zn": [2.09, 2.12], "Mg": [2.31]}, "guest_off_its_site_Å": 1.31, "largest_move_of_a_host_atom_Å": 1.02, "the_cell's_moment_μB": 2, "moment_on_the_guest_μB": 0.52, "highest_filled_orbital": {"eV": -0.14, "percent_on_the_guest": 6}, "lowest_empty_orbital": {"eV": 0.51, "percent_on_the_guest": 24}}, "+1": {"nearest_atoms_Å": {"Se": [1.97], "Zn": [2.0, 2.03], "Mg": [2.24]}, "guest_off_its_site_Å": 1.26, "largest_move_of_a_host_atom_Å": 0.93, "the_cell's_moment_μB": 1, "moment_on_the_guest_μB": 0.34, "highest_filled_orbital": {"eV": 0.18, "percent_on_the_guest": 19}, "lowest_empty_orbital": {"eV": 1.34, "percent_on_the_guest": 38}}, "-1": {"nearest_atoms_Å": {"Zn": [1.98, 1.98, 1.99], "Mg": [2.19]}, "guest_off_its_site_Å": 0.13, "largest_move_of_a_host_atom_Å": 0.46, "the_cell's_moment_μB": 1, "moment_on_the_guest_μB": 0.35, "highest_filled_orbital": {"eV": 0.1, "percent_on_the_guest": 13}, "lowest_empty_orbital": {"eV": 1.36, "percent_on_the_guest": 39}}, "-2": {"nearest_atoms_Å": {"Zn": [1.94, 1.94, 1.94], "Mg": [2.07]}, "guest_off_its_site_Å": 0.09, "largest_move_of_a_host_atom_Å": 0.56, "the_cell's_moment_μB": 0, "highest_filled_orbital": {"eV": 0.88, "percent_on_the_guest": 37}, "lowest_empty_orbital": {"eV": 2.9, "percent_on_the_guest": 2}}}}, "HSE06": {"moments_and_shares": "Hirshfeld's and Voronoi's, in our DFT code", "nearest_atoms_of_the_replaced_atom_Å": {"Zn": [2.45, 2.45, 2.45], "Mg": [2.52]}, "by_charge": {"+2": {"nearest_atoms_Å": {"Se": [1.85], "Zn": [2.13, 2.17], "Mg": [2.33]}, "guest_off_its_site_Å": 1.32, "largest_move_of_a_host_atom_Å": 1.03, "the_cell's_moment_μB": 2, "moment_on_the_guest_μB": 0.83, "highest_filled_orbital": {"eV": -0.16, "percent_on_the_guest": 8}, "lowest_empty_orbital": {"eV": 1.28, "percent_on_the_guest": 32}}, "+1": {"nearest_atoms_Å": {"Se": [1.97], "Zn": [2.01, 2.04], "Mg": [2.25]}, "guest_off_its_site_Å": 1.25, "largest_move_of_a_host_atom_Å": 0.95, "the_cell's_moment_μB": 1, "moment_on_the_guest_μB": 0.52, "highest_filled_orbital": {"eV": 0.2, "percent_on_the_guest": 23}, "lowest_empty_orbital": {"eV": 1.89, "percent_on_the_guest": 42}}, "0": {"nearest_atoms_Å": {"Zn": [2.03, 2.13, 2.13], "Mg": [2.32]}, "guest_off_its_site_Å": 0.16, "largest_move_of_a_host_atom_Å": 0.36, "the_cell's_moment_μB": 2, "moment_on_the_guest_μB": 1.11, "highest_filled_orbital": {"eV": -0.1, "percent_on_the_guest": 2}, "lowest_empty_orbital": {"eV": 1.01, "percent_on_the_guest": 41}}, "-1": {"nearest_atoms_Å": {"Zn": [1.99, 1.99, 1.99], "Mg": [2.19]}, "guest_off_its_site_Å": 0.12, "largest_move_of_a_host_atom_Å": 0.45, "the_cell's_moment_μB": 1, "moment_on_the_guest_μB": 0.59, "highest_filled_orbital": {"eV": 0.09, "percent_on_the_guest": 17}, "lowest_empty_orbital": {"eV": 1.93, "percent_on_the_guest": 47}}, "-2": {"nearest_atoms_Å": {"Zn": [1.94, 1.94, 1.94], "Mg": [2.06]}, "guest_off_its_site_Å": 0.08, "largest_move_of_a_host_atom_Å": 0.55, "the_cell's_moment_μB": 0, "highest_filled_orbital": {"eV": 0.82, "percent_on_the_guest": 43}, "lowest_empty_orbital": {"eV": 3.47, "percent_on_the_guest": 1}}}}, "DD-RSH-CAM": {"moments_and_shares": "Hirshfeld's and Voronoi's, in our DFT code", "nearest_atoms_of_the_replaced_atom_Å": {"Zn": [2.45, 2.46, 2.46], "Mg": [2.51]}, "by_charge": {"+2": {"nearest_atoms_Å": {"Se": [1.84], "Zn": [2.17, 2.2], "Mg": [2.33]}, "guest_off_its_site_Å": 1.33, "largest_move_of_a_host_atom_Å": 1.02, "the_cell's_moment_μB": 2, "moment_on_the_guest_μB": 0.93, "highest_filled_orbital": {"eV": -0.17, "percent_on_the_guest": 6}, "lowest_empty_orbital": {"eV": 1.95, "percent_on_the_guest": 34}}, "+1": {"nearest_atoms_Å": {"Se": [1.97], "Zn": [2.03, 2.06], "Mg": [2.24]}, "guest_off_its_site_Å": 1.24, "largest_move_of_a_host_atom_Å": 0.95, "the_cell's_moment_μB": 1, "moment_on_the_guest_μB": 0.56, "highest_filled_orbital": {"eV": 0.32, "percent_on_the_guest": 27}, "lowest_empty_orbital": {"eV": 2.56, "percent_on_the_guest": 43}}, "0": {"nearest_atoms_Å": {"Zn": [2.07, 2.17, 2.17], "Mg": [2.32]}, "guest_off_its_site_Å": 0.15, "largest_move_of_a_host_atom_Å": 0.35, "the_cell's_moment_μB": 2, "moment_on_the_guest_μB": 1.21, "highest_filled_orbital": {"eV": -0.1, "percent_on_the_guest": 1}, "lowest_empty_orbital": {"eV": 1.81, "percent_on_the_guest": 44}}, "-1": {"nearest_atoms_Å": {"Zn": [2.0, 2.0, 2.0], "Mg": [2.18]}, "guest_off_its_site_Å": 0.12, "largest_move_of_a_host_atom_Å": 0.45, "the_cell's_moment_μB": 1, "moment_on_the_guest_μB": 0.62, "highest_filled_orbital": {"eV": 0.17, "percent_on_the_guest": 25}, "lowest_empty_orbital": {"eV": 2.61, "percent_on_the_guest": 46}}, "-2": {"nearest_atoms_Å": {"Zn": [1.95, 1.95, 1.95], "Mg": [2.05]}, "guest_off_its_site_Å": 0.08, "largest_move_of_a_host_atom_Å": 0.55, "the_cell's_moment_μB": 0, "highest_filled_orbital": {"eV": 0.94, "percent_on_the_guest": 46}, "lowest_empty_orbital": {"eV": 4.17, "percent_on_the_guest": 1}}}}}, "structure": {"host": {"relaxed_in": "r²SCAN", "relaxed_by": "our DFT code", "cell": {"a": 11.404}, "sites": [["Mg", "4a", 0, 0, 0], ["Zn", "4b", 0.5, 0.5, 0.5], ["Zn", "24g", 0.0001, 0.25, 0.25], ["Se", "16e", 0.128, 0.128, 0.128], ["Se", "16e", 0.6251, 0.6251, 0.6251]], "starting_structure": "an ordered model of a disordered alloy, made by putting other elements into a structure from the Materials Project or the Crystallography Open Database and relaxing it with the learned potential PET-OMat"}, "defect_in_r²SCAN": {"supercell_vectors_Å": [[0.0, 11.404, 0.0], [-11.404, 0.0, 0.0], [0.0, 0.0, 11.404]], "the_16_nearest_atoms_from_the_guest_by_charge_Å": {"+2": [["Se", -0.07, -1.39, 1.26], ["Zn", 2.05, -0.36, 0.18], ["Zn", -0.97, 1.82, 0.48], ["Mg", -0.94, -0.56, -2.03], ["Se", -2.7, 0.81, 1.92], ["Se", -2.7, -2.08, -1.04], ["Zn", -1.28, -0.44, 3.43], ["Zn", -1.29, -3.54, 0.22], ["Se", 3.25, 0.87, 1.83], ["Se", 0.37, 3.45, 1.78], ["Se", 3.27, -2.05, -1.01], ["Zn", -4.03, -0.68, 0.46], ["Se", 0.36, -2.03, -3.72], ["Zn", 2.13, 2.53, -2.76], ["Se", -2.35, 3.49, -0.91], ["Zn", 1.82, 2.22, 3.3]], "+1": [["Se", -0.01, -1.44, 1.35], ["Zn", 1.96, -0.43, 0.01], ["Zn", -1.01, 1.68, 0.51], ["Mg", -0.89, -0.58, -1.98], ["Se", -2.79, 0.82, 1.98], ["Se", -2.7, -2.09, -1.01], ["Zn", -1.29, -0.56, 3.3], ["Zn", -1.23, -3.46, 0.31], ["Se", 3.18, 0.79, 1.76], ["Se", 0.32, 3.42, 1.79], ["Se", 3.28, -2.15, -1.02], ["Zn", -4.03, -0.69, 0.5], ["Zn", 2.06, 2.47, -2.7], ["Se", 0.34, -2.07, -3.72], ["Se", -2.39, 3.46, -0.87], ["Zn", 1.77, 2.15, 3.27]], "-1": [["Zn", 1.07, 1.06, -1.28], ["Zn", 1.06, -1.31, 1.05], ["Zn", -1.32, 1.05, 1.04], ["Mg", -1.27, -1.27, -1.26], ["Se", -0.11, 2.64, 2.64], ["Se", 2.65, -0.1, 2.64], ["Se", 2.66, 2.66, -0.1], ["Se", -0.08, 2.7, -2.91], ["Se", -2.92, -0.09, 2.7], ["Se", -0.08, -2.92, 2.7], ["Se", 2.71, -0.09, -2.91], ["Se", 2.71, -2.93, -0.09], ["Se", -2.93, 2.71, -0.09], ["Se", -0.1, -2.91, -2.91], ["Se", -2.92, -0.1, -2.91], ["Se", -2.92, -2.92, -0.1]], "-2": [["Zn", 1.14, -1.09, 1.13], ["Zn", 1.13, 1.15, -1.08], ["Zn", -1.09, 1.13, 1.14], ["Mg", -1.18, -1.18, -1.21], ["Se", 2.8, 0.03, 2.79], ["Se", 0.03, 2.8, 2.79], ["Se", 0.05, -2.78, 2.81], ["Se", -2.78, 0.05, 2.81], ["Se", 2.8, 2.8, 0.02], ["Se", 2.83, 0.05, -2.8], ["Se", -2.79, 2.84, 0.03], ["Se", 2.84, -2.79, 0.02], ["Se", 0.04, 2.84, -2.8], ["Se", -2.82, -2.82, 0.01], ["Se", 0.03, -2.83, -2.85], ["Se", -2.83, 0.03, -2.85]]}}}, "notes": {"on all the methods": ["Charges from +4 to −2 were calculated, in a supercell of 64 atoms whose images lie 11.4 Å apart. There, at one mean-value k-point, away from Γ, VASP relaxed 135 defect structures with PBEsol, and then, with r²SCAN, the best at each charge that the defect held. A relaxation stops, often at its first step in the second functional, once it is predicted to gain under 4 meV more in the first or 8 meV in the second (16 after its first step), and that gain is counted. One that runs out of steps may have up to 50 meV left. The size correction (after Kumagai and Oba) uses a static permittivity of 9.2. Of the structures in PBEsol, 48 began from random distortions on the reported site, at charges of +3, +2, +1, 0, −1 and −2, and 23 of these came to no usable end. Where PBEsol left other forms near the best there, the lowest few were relaxed in r²SCAN too. Last, ten in PBEsol began from the best structure of a nearby charge. That stage found no clearly lower state that is counted. Since the first supercell's size can decide between close structures, one more of them, at a charge of +2, was relaxed in r²SCAN in a larger one too. No clearly lower state came of that. Each of two sites of Se had its own search through the charges. The numbers here are for the site Se1, on which the defect costs least in r²SCAN, to within 0.05 eV, at a charge of +1.", "The levels on the other site are only for information, and are from r²SCAN's energies in the first supercell, counted from HSE06's valence-band top. On Se2 it costs 0.31 eV more in mid-gap, and has (+2/+1) at 0.23 eV; (+1/0) at 0.36 eV; (0/−1) at 0.62 eV; (−1/−2) at 1.36 eV.", "Only the nearest neighbours are listed, so longer bonds may be left out.", "An element's sites are numbered in the order in which the structure lists them.", "Every value leaves out spin–orbit coupling, which in r²SCAN narrows the host's gap by 0.12 eV (6%).", "The host was relaxed with its symmetry kept. On a coarser k-mesh that both codes took, VASP's gap with the supercell's PAW files differs from our DFT code's in HSE06 by −0.019 eV (−0.7%), and in DD-RSH-CAM by −0.023 eV (−0.7%).", "DD-RSH-CAM's share of exact exchange comes from the electronic permittivity in r²SCAN, and wasn't made self-consistent. Fitted to the screening in the random-phase approximation on r²SCAN's bands, its inverse range is 1.22 Å⁻¹.", "The search can still miss a lower structure. In 91 settled defects of a random sample, twelve further random starting structures at each charge that they held lowered the least energy at some Fermi level by over 0.1 eV in 11, in r²SCAN's first supercell. The median of those falls was 0.4 eV (17% of the gap), and the largest 1.9 eV. Counting unstable charges too, 27 of 424 states fell by over 0.1 eV. This record's values include no such further random structures.", "To scale any error here, 0.1 eV is 4% of this crystal's gap in HSE06. The tests and other runs of ours that the methods' notes cite mostly used earlier builds of the programs."], "on r²SCAN": ["Aligned by the mean electrostatic potential, HSE06's valence-band top lies 0.34 eV below r²SCAN's, and its conduction-band bottom 0.20 eV above r²SCAN's, whose gap is 1.95 eV with the supercell's settings. Unless it is said below, a deep level stays put while those edges move, so its depth changes by that edge's shift.", "With r²SCAN, VASP also relaxed the states that are stable or nearly so in a larger supercell, of 128 atoms whose images lie 16.1 Å apart, and corrected them likewise. That changed their energies by +0.12 eV at +2, +0.06 eV at +1, +0.04 eV at −1, +0.03 eV at −1 with the hole trapped and +0.05 eV at −2. One more state was run in that cell, but at a charge of 0, a filled level lies too near an empty one there to be sure that it holds its electrons, so its energy is less sure. The results include those changes, while the structures and the relaxation that follows a capture are the first cell's. Any other charge takes the change of the nearest one that was repeated without a trapped carrier. Counting from the valence-band top, the first cell alone gave (+2/+1) at 0.23 eV; (+1/−1) at 0.41 eV; (−1/−2) at 1.87 eV.", "The level (+1/−1) takes more than one electron at once, but there the charge 0 lies 0.03 eV higher, so near that a negative U isn't shown.", "At a charge of −2, it has 3 Zn at 1.94 Å and 1 Mg at 2.07 Å, where Se had 3 Zn at 2.45 Å and 1 Mg at 2.53 Å. At a charge of −1, with one unpaired electron and 60% of the atoms' spin on one C, it has 3 Zn at 1.98 Å and 1 Mg at 2.19 Å, where Se had 3 Zn at 2.45 Å and 1 Mg at 2.53 Å. At a charge of +1, with one unpaired electron and 58% of the atoms' spin on one C, it has 1 Se at 1.97 Å, 2 Zn at 2.00 to 2.03 Å and 1 Mg at 2.24 Å, where Se had 3 Zn at 2.45 Å and 1 Mg at 2.53 Å (of which 1 Zn is now 4.21 Å away), and lies 1.3 Å off the site, and one Se atom has moved 0.9 Å towards the defect's site. At a charge of +2, with two unpaired electrons and 63% of the atoms' spin on one C and one Se, it has 1 Se at 1.87 Å, 2 Zn at 2.09 to 2.12 Å and 1 Mg at 2.31 Å, where Se had 3 Zn at 2.45 Å and 1 Mg at 2.53 Å (of which 1 Zn is now 4.30 Å away), and lies 1.3 Å off the site, and one Se atom has moved 1.0 Å towards the defect's site.", "At a charge of +4 it or the atoms near it can rearrange, but the best such structure that was found misses being stable by 0.78 eV where it comes nearest: it has 1 Se at 1.78 Å, 2 Zn at 2.03 Å and 1 Mg at 2.49 Å, where Se had 3 Zn at 2.45 Å and 1 Mg at 2.53 Å (of which 1 Zn is now 3.85 Å away), and lies 0.9 Å off the site, and one Se atom has moved 2.0 Å towards the defect's site, and two Se have formed a bond of 2.41 Å.", "These energies put the crystal 8 meV per atom above its competing phases of other formulas, which is within the functional's error, so it is taken as level with them, which narrows the chemical potentials' range or fixes them.", "At a charge of −2 the defect can capture a hole from the valence-band top, which frees 1.88 eV. The atoms then move, by 2.3 amu^½ Å in mass-weighted distance, and give 0.44 eV to phonons, so the emission peaks at 1.45 eV. Of that relaxation, 0.09 eV is the correction for the cell's size, mostly for the ions' polarisation beyond it. The motion and its forces are only those within the cell. By the forces that set off that motion, the phonons' mean energy is 38 meV, and so the Huang–Rhys factor is 11. That makes the band 0.30 eV wide at half its height in the cold, and 0.38 eV at 300 K. The two states' parabolas cross 1.2 eV up, which is the classical barrier to capture without light. Any error in HSE06's gap passes into these energies. Stiff modes rule the phonons' mean energy, so the Huang–Rhys factor is a lower bound. In our tests of an earlier version of this method in GaN, emission peaks were 0.15 to 0.9 eV too low, or 4 to 26% of its gap.", "That near the valence-band top, and at so high a charge, (+2/+1) may not lie in the gap at all, given the error of the correction for the cell's size.", "At a charge of +3, where it isn't stable, the last carriers may be the band's own, which only so small a cell holds near the defect. The size correction reaches 1.9 eV in the first supercell, so the energy at a charge of +4 is less sure. The level (+2/+1) lies inside r²SCAN's own valence band, and would leave the gap if it moved with that edge to HSE06's. HSE06 often makes so wide a gap too narrow, by a few tenths of an eV or, in the widest, by over 2 eV, so levels may lie further from one edge or both than is given, and one just inside the true gap may be missed. The edges' error also passes into the formation energies of charged states, and of those with a shallow or localised carrier.", "The chemical potentials rest on energies at 0 K in r²SCAN, by our DFT code, of the elements, the host and any competing phases, each relaxed within its symmetry and searched for lower magnetic states in small cells. Those phases were picked from lists of known and predicted crystals by earlier calculations and learned potentials' estimates, so one may have been missed. Unmeasured cells that seem to be only the host with a little of the guest weren't counted."], "on HSE06": ["Our DFT code then relaxed the perfect cell and ten of the defect's structures in HSE06, on the same lattice. The perfect cell's atoms hardly moved. The valence-band top and the gap of 2.50 eV are HSE06's by our DFT code for the crystal's own cell, whose atoms were relaxed likewise, but on a k-mesh and with its symmetry kept. That hardly changed the gap.", "At each structure's end our DFT code searched for a lower electronic state, with the net spin free. The atoms were held in that search, so it can miss a state that is lower only once they have moved. For the states that count it found none more than 0.03 eV lower.", "With r²SCAN, VASP also relaxed the states that are stable or nearly so in a larger supercell, of 128 atoms whose images lie 16.1 Å apart, and corrected them likewise. That changed their energies by +0.12 eV at +2, +0.06 eV at +1, +0.04 eV at −1 and +0.05 eV at −2. One more state was run in that cell, but at a charge of 0, a filled level lies too near an empty one there to be sure that it holds its electrons, so its energy is less sure. HSE06 wasn't run in that cell, and its energies at those charges are given the same changes. Any other charge takes the change of the nearest one that was repeated without a trapped carrier. Where its own hole is spread and not trapped, that state takes the change of the one without it.", "As the Fermi level rises through the gap, the defect's charge goes from +2 to +1, then 0, then −1, then −2. (+2/+1) lies 0.18 eV above the valence-band top and 2.31 eV below the conduction-band bottom. (+1/0) lies 0.46 eV above the valence-band top and 2.04 eV below the conduction-band bottom. (0/−1) lies 0.57 eV above the valence-band top and 1.92 eV below the conduction-band bottom. (−1/−2) lies 1.84 eV above the valence-band top and 0.66 eV below the conduction-band bottom.", "Counting from the valence-band top, the study from r²SCAN's energies, in the same gap, has (+2/+1) at 0.17 eV; (+1/−1) at 0.40 eV; (−1/−2) at 1.88 eV.", "At a charge of −2, it has 3 Zn at 1.94 Å and 1 Mg at 2.06 Å, where Se had 3 Zn at 2.45 Å and 1 Mg at 2.53 Å. At a charge of −1, with one unpaired electron and 57% of the atoms' spin on one C, it has 3 Zn at 1.99 Å and 1 Mg at 2.19 Å, where Se had 3 Zn at 2.45 Å and 1 Mg at 2.53 Å. At a charge of 0, with two unpaired electrons and 55% of the atoms' spin on one C, it has 3 Zn at 2.03 to 2.13 Å and 1 Mg at 2.32 Å, where Se had 3 Zn at 2.45 Å and 1 Mg at 2.53 Å. At a charge of +1, with one unpaired electron and 51% of the atoms' spin on one C, it has 1 Se at 1.97 Å, 2 Zn at 2.01 to 2.04 Å and 1 Mg at 2.25 Å, where Se had 3 Zn at 2.45 Å and 1 Mg at 2.53 Å (of which 1 Zn is now 4.22 Å away), and lies 1.2 Å off the site, and one Se atom has moved 1.0 Å towards the defect's site. At a charge of +2, with two unpaired electrons and 64% of the atoms' spin on one C and one Se, it has 1 Se at 1.85 Å, 2 Zn at 2.13 to 2.17 Å and 1 Mg at 2.33 Å, where Se had 3 Zn at 2.45 Å and 1 Mg at 2.53 Å (of which 1 Zn is now 4.32 Å away), and lies 1.3 Å off the site, and one Se atom has moved 1.0 Å towards the defect's site.", "At a charge of +4 it can rearrange, but the best such structure that was found misses being stable by 0.74 eV where it comes nearest: it has 1 Se at 1.75 Å, 2 Zn at 2.05 Å and 1 Mg at 2.55 Å, where Se had 3 Zn at 2.45 Å and 1 Mg at 2.53 Å (of which 1 Zn is now 3.84 Å away), and lies 0.9 Å off the site, and one Se atom has moved 2.0 Å towards the defect's site, and two Se have formed a bond of 2.36 Å.", "The defect's own relaxation in HSE06 gained 0.06 eV at +4, 0.03 eV at +3, 0.04 eV at +2, 0.02 eV at +1, 0.13 eV at 0, 0.01 eV at −1 and 0.01 eV at −2.", "At a charge of −2 the defect can capture a hole from the valence-band top, which frees 1.84 eV. The atoms then move, by 2.5 amu^½ Å in mass-weighted distance, and give 0.48 eV to phonons, so the emission peaks at 1.36 eV. Of that relaxation, 0.09 eV is the correction for the cell's size, mostly for the ions' polarisation beyond it. The motion and its forces are only those within the cell. By the forces that set off that motion, the phonons' mean energy is 38 meV, and so the Huang–Rhys factor is 13. That makes the band 0.32 eV wide at half its height in the cold, and 0.40 eV at 300 K. The two states' parabolas cross 0.98 eV up, which is the classical barrier to capture without light. Any error in HSE06's gap passes into these energies. Stiff modes rule the phonons' mean energy, so the Huang–Rhys factor is a lower bound. This hybrid's light, as it's calculated here, wasn't checked against measurement.", "That near the valence-band top, and at so high a charge, (+2/+1) may not lie in the gap at all, given the error of the correction for the cell's size.", "The charge 0 is stable by only 0.05 eV, which is within this method's error, so it may not be stable at all. HSE06 often makes so wide a gap too narrow, by a few tenths of an eV or, in the widest, by over 2 eV, so levels may lie further from one edge or both than is given, and one just inside the true gap may be missed.", "The search can miss holes that are trapped on separate anions, and the hybrid was given a further start for them only where its notes say so, on one choice of atoms. So a state with several holes may lie lower than any here, by some tenths of an eV or more, which would move or add levels on the valence band's side."], "on DD-RSH-CAM": ["Our DFT code then relaxed the perfect cell and ten of the defect's structures in DD-RSH-CAM, on the same lattice. The perfect cell's atoms moved by up to 0.01 Å, which gained 0.01 eV, and the defect's structures were given the same moves beforehand. The valence-band top and the gap of 3.20 eV are DD-RSH-CAM's by our DFT code for the crystal's own cell, whose atoms were relaxed likewise, but on a k-mesh and with its symmetry kept. That hardly changed the gap. DD-RSH-CAM's share of exact exchange falls from 100% at short range to 16% at long range, which is the inverse of the crystal's electronic permittivity, and is half way between at 0.4 Å.", "At each structure's end our DFT code searched for a lower electronic state, with the net spin free. The atoms were held in that search, so it can miss a state that is lower only once they have moved. For the states that count it found none more than 0.03 eV lower.", "With r²SCAN, VASP also relaxed the states that are stable or nearly so in a larger supercell, of 128 atoms whose images lie 16.1 Å apart, and corrected them likewise. That changed their energies by +0.12 eV at +2, +0.06 eV at +1, +0.04 eV at −1 and +0.05 eV at −2. One more state was run in that cell, but at a charge of 0, a filled level lies too near an empty one there to be sure that it holds its electrons, so its energy is less sure. DD-RSH-CAM wasn't run in that cell, and its energies at those charges are given the same changes. Any other charge takes the change of the nearest one that was repeated without a trapped carrier. Where its own hole is spread and not trapped, that state takes the change of the one without it.", "As the Fermi level rises through the gap, the defect's charge goes from +2 to +1, then 0, then −1, then −2. (+2/+1) lies 0.58 eV above the valence-band top and 2.62 eV below the conduction-band bottom. (+1/0) lies 0.64 eV above the valence-band top and 2.56 eV below the conduction-band bottom. (0/−1) lies 1.05 eV above the valence-band top and 2.16 eV below the conduction-band bottom. (−1/−2) lies 2.30 eV above the valence-band top and 0.90 eV below the conduction-band bottom.", "Counting from the valence-band top, the study from r²SCAN's energies, in HSE06's gap of 2.5 eV, has (+2/+1) at 0.17 eV; (+1/−1) at 0.40 eV; (−1/−2) at 1.88 eV. That puts (+2/+1) 2.33 eV, (+1/−1) 2.10 eV and (−1/−2) 0.62 eV below HSE06's conduction-band bottom.", "At a charge of −2, it has 3 Zn at 1.95 Å and 1 Mg at 2.05 Å, where Se had 3 Zn at 2.45 Å and 1 Mg at 2.52 Å. At a charge of −1, with one unpaired electron and 60% of the atoms' spin on one C, it has 3 Zn at 2.00 Å and 1 Mg at 2.18 Å, where Se had 3 Zn at 2.45 Å and 1 Mg at 2.52 Å. At a charge of 0, with two unpaired electrons and 61% of the atoms' spin on one C, it has 3 Zn at 2.07 to 2.17 Å and 1 Mg at 2.32 Å, where Se had 3 Zn at 2.45 Å and 1 Mg at 2.52 Å. At a charge of +1, with one unpaired electron and 55% of the atoms' spin on one C, it has 1 Se at 1.97 Å, 2 Zn at 2.03 to 2.06 Å and 1 Mg at 2.24 Å, where Se had 3 Zn at 2.45 Å and 1 Mg at 2.52 Å (of which 1 Zn is now 4.19 Å away), and lies 1.2 Å off the site, and one Se atom has moved 0.9 Å towards the defect's site. At a charge of +2, with two unpaired electrons and 67% of the atoms' spin on one C and one Se, it has 1 Se at 1.84 Å, 2 Zn at 2.17 to 2.20 Å and 1 Mg at 2.33 Å, where Se had 3 Zn at 2.45 Å and 1 Mg at 2.52 Å (of which 1 Zn is now 4.31 Å away), and lies 1.3 Å off the site, and one Se atom has moved 1.0 Å towards the defect's site.", "At a charge of +4 it can rearrange, but the best such structure that was found misses being stable by 0.34 eV where it comes nearest: it has 1 Se at 1.74 Å, 2 Zn at 2.07 Å and 1 Mg at 2.54 Å, where Se had 3 Zn at 2.45 Å and 1 Mg at 2.52 Å (of which 1 Zn is now 3.82 Å away), and lies 0.9 Å off the site, and one Se atom has moved 2.1 Å towards the defect's site, and two Se have formed a bond of 2.36 Å.", "The defect's own relaxation in DD-RSH-CAM gained 0.10 eV at +4, 0.06 eV at +3, 0.09 eV at +2, 0.04 eV at +1, 0.24 eV at 0, 0.03 eV at −1 and 0.01 eV at −2.", "At a charge of 0 the defect can capture an electron from the conduction-band bottom, which frees 2.16 eV. The atoms then move, by 4.0 amu^½ Å in mass-weighted distance, and give 0.59 eV to phonons, so the emission peaks at 1.57 eV. Of that relaxation, 0.09 eV is the correction for the cell's size, mostly for the ions' polarisation beyond it. The motion and its forces are only those within the cell. By the forces that set off that motion, the phonons' mean energy is 33 meV, and so the Huang–Rhys factor is 18. That makes the band 0.33 eV wide at half its height in the cold, and 0.44 eV at 300 K. The two states' parabolas cross 1.0 eV up, which is the classical barrier to capture without light. Any error in DD-RSH-CAM's gap passes into these energies. Stiff modes rule the phonons' mean energy, so the Huang–Rhys factor is a lower bound. This hybrid's light, as it's calculated here, wasn't checked against measurement.", "The charge +1 is stable by only 0.03 eV, which is within this method's error, so it may not be stable at all.", "The search can miss holes that are trapped on separate anions, and the hybrid was given a further start for them only where its notes say so, on one choice of atoms. So a state with several holes may lie lower than any here, by some tenths of an eV or more, which would move or add levels on the valence band's side."]}, "run_times": ["HSE06 single point, with a search for lower states, in our DFT code, 2 runs (64 atoms): 351 to 802 s each on 8 vCPUs (AMD EPYC, Intel Xeon).", "HSE06 relaxation, with a search for lower states, in our DFT code, 11 runs (64 atoms): 136 to 3,935 s each on 8 vCPUs (AMD EPYC, Intel Xeon).", "HSE06 band edges of the host in our DFT code, 2 runs (16 atoms): 51 to 56 s each on 16 vCPUs (AMD EPYC, Intel Xeon).", "HSE06 relaxation of the host's own cell in our DFT code (16 atoms): 105 s on 8 vCPUs (Intel Xeon).", "DD-RSH-CAM single point, with a search for lower states, in our DFT code, 2 runs (64 atoms): 1,074 to 1,174 s each on 8 vCPUs (Intel Xeon).", "DD-RSH-CAM relaxation, with a search for lower states, in our DFT code, 11 runs (64 atoms): 372 to 6,206 s each on 8 vCPUs (AMD EPYC, Intel Xeon).", "DD-RSH-CAM band edges of the host in our DFT code, 2 runs (16 atoms): 73 to 107 s each on 16 vCPUs (AMD EPYC).", "DD-RSH-CAM relaxation of the host's own cell in our DFT code (16 atoms): 224 s on 8 vCPUs (Intel Xeon).", "HSE06 single point of a reference in our DFT code, 2 runs (3 to 4 atoms): 16 to 19 s each on 8 vCPUs (AMD EPYC).", "r²SCAN single point, with a search for lower states, in our DFT code, 5 runs (64 atoms): 77 to 314 s each on 8 vCPUs (AMD EPYC, Intel Xeon).", "r²SCAN single point of a reference in our DFT code, 2 runs (3 to 4 atoms): 3 to 5 s each on 8 vCPUs (AMD EPYC).", "G₀W₀ of the host in our DFT code (16 atoms): 23 s on 16 vCPUs (AMD EPYC).", "G₀W₀ of a doped supercell in our DFT code (64 atoms): 73 s on 16 vCPUs (AMD EPYC)."]}